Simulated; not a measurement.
{"material": "amorphous Ti₅₆Ta₄₄ oxide", "nominal_atomic_percent": {"O": 68.94, "Ta": 13.66, "Ti": 17.39}, "how_its_cells_were_made": "The learned potential PET-MAD-S 1.6 cooled 6 melts of about 102 atoms (starting temperature 3900 to 4200 K) at 85 to 93 K/ps, with its pressure corrected to DFT's, to 45% of their starting temperature, and then to 300 K in a few ps. VASP, in r²SCAN+rVV10 without spin, then relaxed each glass's atoms and volume at 0 K. Springs kept the hot anions from pairing. So fast a quench leaves more disorder than a real glass has, and the composition may really crystallise or unmix.", "cell": "Number 3 of 6. One cell's values scatter about the glass's.", "atoms_in_the_cell": {"O": 71, "Ta": 14, "Ti": 18}, "structure": {"method": "A learned potential's quench, last relaxed in r²SCAN+rVV10 by our DFT code.", "cubic_cell_side_angstrom": 10.871, "positions_angstrom": {"O": [[0.02, 0.62, 5.52], [8.75, 2.82, 7.44], [6.99, 4.0, 3.86], [3.36, 4.98, 5.98], [7.2, 10.17, 1.92], [4.28, 6.4, 10.49], [3.84, 1.0, 9.4], [8.25, 7.73, 2.95], [8.45, 2.92, 1.88], [6.04, 5.91, 6.96], [0.22, 1.29, 8.23], [5.41, 5.81, 4.49], [7.39, 9.5, 7.55], [6.27, 0.92, 6.1], [9.86, 0.28, 2.62], [2.19, 1.98, 4.57], [10.35, 6.51, 9.43], [10.69, 7.45, 4.13], [9.22, 8.14, 6.55], [5.77, 3.19, 1.2], [1.74, 0.76, 0.16], [6.42, 3.41, 6.24], [5.75, 2.39, 8.73], [8.63, 5.76, 7.72], [4.07, 5.77, 2.07], [9.75, 5.17, 3.03], [10.5, 2.7, 3.98], [8.67, 8.35, 10.85], [10.33, 4.0, 8.78], [1.78, 10.29, 3.5], [0.26, 9.67, 0.64], [8.24, 9.79, 4.57], [8.17, 0.75, 8.45], [8.09, 1.84, 4.4], [0.82, 1.82, 2.03], [4.69, 3.15, 3.69], [10.0, 8.95, 8.95], [4.38, 4.54, 8.46], [6.61, 10.02, 10.22], [2.08, 7.44, 2.66], [2.33, 9.55, 9.31], [4.41, 10.09, 4.77], [3.16, 2.72, 1.59], [2.94, 2.34, 7.07], [10.73, 2.37, 10.75], [3.12, 7.82, 5.38], [4.3, 8.57, 2.51], [1.48, 4.91, 4.06], [4.56, 0.33, 1.12], [1.2, 7.95, 7.49], [6.08, 1.07, 3.25], [6.31, 7.79, 0.92], [6.85, 5.44, 1.81], [6.79, 5.08, 9.8], [2.4, 3.33, 9.87], [8.79, 5.4, 0.38], [10.32, 7.11, 1.41], [0.11, 5.86, 6.6], [8.83, 4.35, 5.4], [5.89, 8.15, 5.95], [8.3, 3.19, 10.01], [7.86, 6.71, 5.24], [4.56, 9.88, 7.56], [4.02, 8.97, 0.15], [6.73, 7.48, 8.8], [9.33, 0.36, 10.41], [0.74, 3.26, 6.34], [1.13, 4.79, 1.38], [3.98, 7.24, 7.79], [1.76, 7.4, 0.07], [2.14, 10.44, 6.69]], "Ta": [[5.38, 6.06, 9.04], [7.02, 2.0, 7.5], [8.06, 0.22, 3.29], [10.08, 4.27, 6.84], [0.52, 6.11, 2.85], [3.4, 7.36, 1.07], [10.82, 8.01, 10.69], [8.0, 7.04, 1.28], [3.14, 9.02, 3.9], [2.8, 8.93, 7.68], [8.26, 9.82, 9.29], [3.76, 2.77, 8.66], [1.54, 3.11, 0.69], [0.72, 1.07, 3.83]], "Ti": [[4.75, 1.96, 2.02], [6.24, 2.37, 4.57], [10.43, 7.29, 7.68], [3.19, 10.73, 10.57], [5.79, 9.57, 0.88], [7.33, 7.6, 7.07], [6.99, 5.12, 5.46], [8.88, 5.05, 9.43], [7.49, 3.87, 0.71], [9.06, 8.0, 4.61], [5.36, 4.86, 2.85], [2.19, 3.79, 5.25], [9.03, 3.57, 3.58], [9.66, 2.0, 9.21], [5.64, 9.94, 6.23], [10.76, 0.56, 0.79], [1.26, 1.16, 6.79], [4.33, 6.51, 6.04]]}}, "density": {"method": "The volume that VASP's r²SCAN+rVV10 gave after the learned potential's quench.", "known_error": "It was 4% from the measured density (root mean square) in 45 oxide glasses and dense films.", "g_per_cm3": 5.86}, "thermal_conductivity": {"method": "Calculated by the harmonic theory of Allen and Feldman, in r²SCAN+rVV10 without spin, by our plane-wave PAW DFT code. That relaxed the cell's atoms again at its volume, to 0.003 eV/Å, and found its force constants by perturbation theory, at 500 eV and Γ. They were interpolated to 4×4×4 wavevectors, with the long-ranged forces of the Born charges. A mode's diffusivity sums its couplings to the others by the heat flux, and we gave that sum's delta function a Gaussian's standard deviation of 1.1 meV, which is four spacings of the lower half of the modes. The modes have Bose–Einstein statistics, and the structure is frozen at every temperature. Anharmonicity, the long free paths of sound waves, any electrons' heat and a film's interfaces are left out.", "known_error": "It usually reads low, and it failed its check on films. For about 55 bulk oxide glasses at room temperature, it gave a median 0.8 of the measured value, and 0.65 to 1.1 for eight in ten. About a quarter of those were measured as diffusivities, which we multiplied by our own heat capacities. For 19 oxide and nitride films the median was 0.8 too, but that range was 0.5 to 1.6, and it predicted the changes between one laboratory's films no better than assuming none. In–Zn and In–Ga–Zn oxides read 0.45 to 0.75, and no oxide of Hf or Zr could be checked. Other temperatures are nearly unchecked, and the cold values can be much lower still, as Si₃N₄'s was at 100 K.", "at_300_k_w_per_m_k": 0.86, "along_x_y_and_z_at_300_k_w_per_m_k": [0.847, 0.882, 0.852], "by_temperature_w_per_m_k": {"100 K": 0.393, "150 K": 0.566, "200 K": 0.695, "250 K": 0.79, "300 K": 0.86, "400 K": 0.951, "500 K": 1.0, "600 K": 1.04}}, "dielectric_response": {"method": "Perturbation theory in r²SCAN+rVV10 by our DFT code, on a shifted 2×2×2 mesh, with the ions' part from the harmonic modes at Γ. One soft mode can dominate that part in a cell.", "known_error": "These weren't themselves checked against measurements. In 356 oxide cells both constants were a median 2% above those of a method in VASP, whose static constant erred by about 25% against measured oxides. That one was 1.6 to 1.8 times too high for five of nine films with much La or Zr, and only 0.4 to 0.6 of the four highest measured constants, those of Nb₂O₅, SrTa₂O₆, LaLuO₃ and a bismuth borate.", "electronic_dielectric_constant": 5.01, "static_dielectric_constant": 34.8, "mean_born_charges_e": {"O": -2.63, "Ta": 6.63, "Ti": 5.21}}, "run_times": ["r²SCAN+rVV10 relaxation, perturbation theory with a field and Allen–Feldman sums in our DFT code (103 atoms): 558 s on 16 vCPUs (AMD EPYC)."]}